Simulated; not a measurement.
{"title": "Selective deposition: a molecule's loss from a full layer of aniline on bare Cu(111), by NH₃ [ammonia]", "notation": "A star marks what is bound to the surface. Where an atom or a bond is called the face's, it may be the layer's.", "scope": "Only a few sorts of loss were searched, and “the by-product” is whatever leaves the layer. The co-reactant has to react within the layer. Any that splits elsewhere on the metal and diffuses in is left out. No other isomer of what leaves was searched.", "series": [{"series": "Selective deposition: a molecule's loss from a layer of aniline on each surface, by NH₃ [ammonia]", "what_changes": "the surface"}, {"series": "Selective deposition: a molecule's loss from a layer of each inhibitor on bare Cu(111), by NH₃ [ammonia]", "what_changes": "the inhibitor"}, {"series": "Selective deposition: a molecule's loss from a layer of aniline on bare Cu(111), by each co-reactant", "what_changes": "the co-reactant"}], "method": {"slab": "The slab was cut from the bulk crystal, with 4 atomic layers. The lowest 2 are held at the bulk's places. Its pattern was then repeated in a wider cell. It carries a layer of C₆H₆N from aniline, held by N–Cu bonds (aniline → C₆H₆N* + ½ H₂), with 8 in the cell, or 5.4 per nm². Learned potentials proposed that packing, and it's full by our own criterion. For each sort of loss up to three molecules were tried, from the half that the potential finds better held (or the nearest pairs, for a disulfide), and the easiest is given. A weaker one may go sooner, and the last ones later. For this record DFT relaxed all but the 54 held atoms of the slab's 212 (Cu₁₀₈C₄₈H₄₈N₈), in a periodic cell of 13.08 by 13.08 Å at 120° (1.48 nm²) that is 27.5 Å high.", "dft": "Plane-wave PAW DFT, with a cutoff of 510 eV (around which the plane waves fade out), a 2×2 mesh of k-points shifted from Γ by 0.5 and 0.5 of a step, Gaussian smearing of 0.2 eV and a dipole correction. Each gas is one molecule in a box, at the same cutoff. Structures were converged on r²SCAN+rVV10's own forces, to 0.03 eV/Å unless a doubt says otherwise, by our optimiser, in which a learned potential only chooses the next point. Each energy is then a single point with a search for lower electronic states, magnetic ones included. The values in optB88-vdW, rev-vdW-DF2 and RPBE are such single points on r²SCAN+rVV10's structures, and not those methods' own minima or saddles. RPBE has no dispersion term, so can put a state that dispersion binds, as it does a large adsorbed molecule, far too high.", "search_for_poses": "The bound state is the lowest unreacted one that the searches for reactions met, so only places near the reacting sites were tried.", "search_for_reactions": "The sorts of reaction were chosen by rule, from the molecule's groups and the face's sites. Each was searched with the potential PET-MAD (PET-MAD-S 1.6, learned from r²SCAN without spin), with D3(BJ) added, from many docked starts at a few sites of each kind, by climbing from half-made bonds and by driving them. DFT followed the likeliest paths of the likeliest sorts, going by their tops and by how firmly their products are held. A product is its own path's, and a lower one may lie at another site. A saddle has a negative curvature in DFT, and was followed down on both sides. No barrier was searched for between the gas, the bound state and a path's own start. A lower path, or another reaction altogether, may exist.", "warnings": "The optimiser's points go through the program's interface for dynamics, which can warn of a trajectory's energy whenever the search jumps to an unrelated structure. A real change of electronic state at a given structure shows against its single point, and is then listed as a doubt.", "states": "All of these are r²SCAN+rVV10's, unless a key names another method. An atom's number is its place in the cell, and a bonded neighbour is any atom within about 1.3 times the sum of the covalent radii, which at a saddle can be a mere contact. Energies count from the surface before the step, with any arriving gas far away. An imaginary wavenumber is from DFT's curvature along a direction that the optimiser's model gave, so its size is a lower limit. Where a molecule has no bound empty level, its LUMO is a state of its box. A d band's centre is taken from 10 eV below the Fermi level to 5 eV above. The dipole is the whole cell's, and is positive where its positive end is on top. Lists of vibrations hold the other atoms still, and so can give a smaller imaginary one. Positions are those of the molecule and the atoms that hold it, with the vacuum along +z."}, "known_errors": ["This method's transition states missed our check against measurements: r²SCAN+rVV10 put 18 of 19, mostly of small molecules on silicon and metals, lower against the gas than experiments do, and was off by 0.38 eV on average (76% of their mean size, or 3.7 decades in a rate at 250 °C), and rev-vdW-DF2 by 0.30 eV (59%). A second check judged r²SCAN+rVV10's mean errors by pass marks that we fixed beforehand. Its measurements are mostly of small molecules, and its desorptions mostly of weakly bound ones, near 200 K. The 55 free-energy barriers to desorption from metals were 22% off, mostly too high, which passes, but is no better than guessing one value for all (rev-vdW-DF2 was 30% off, mostly too low, and misses). Without Au and Ag r²SCAN+rVV10's error is 32%, which would miss. The 31 on bare oxides and graphite were 18% off, which passes (rev-vdW-DF2 was 29% off, and misses). The 20 prefactors of desorption were 1.5 decades off, mostly too high, which only just passes, but is no better than guessing one value for all. The 16 free-energy barriers to a first reaction on metals were 26% off, mostly too low, which misses (rev-vdW-DF2 was 26% off, mostly too low, and misses). The 14 free-energy barriers to a layer's decomposition on metals were 51% off, mostly too high, which misses, and is no better than guessing one value for all (rev-vdW-DF2 was 50% off, and misses). The worst was four times too high, in a perfect layer that left its fragments no free site, and 3 more layers gave no value. The 10 chances that a precursor reacts at a collision were 4.2 decades off, too high in 8, which misses, and is no better than guessing one value for all (rev-vdW-DF2 was 4.0 decades off, too high in 8, and misses). About half of those references are our estimates from the dose that saturates a face, whereas the calculation is for its best site. The 12 chances that H₂ or CH₄ reacts at a collision with a metal were 1.6 decades off, too high in 12, which passes (rev-vdW-DF2 was 1.0 decades off, too high in 10, and passes). The 43 full layers' densities were 27% off, which misses. On metals the outcome was right for 42 of 43 molecules that react on heating, and 18 of 27 that leave whole, which misses. Another 5 of its slowest cases hadn't ended. No rate was checked for a precursor of Mo, Ru or Hf, on a native oxide, or for any precursor on a layer.", "Outside the rates, energies are electronic ones, extrapolated to no smearing, with no zero-point, thermal or entropy terms and no spin–orbit coupling. They hold for this slab and coverage, and the slab's size wasn't varied for this case.", "The layer is one small, perfect patch, and its neighbours' rearranging adds noise to every energy. A molecule beside a gap, a step or an earlier loss may go much sooner. One that has made further bonds to the face or to its neighbours, which this layer leaves out, may go much later.", "These are calculated steps on ideal slabs, and no forecast of whether or where a film grows, even where the methods agree. A rule that we built on such steps called 22 of 50 published cases of selective deposition rightly (44%), where always saying “no selectivity” gets 25."], "doubts": ["Some of these results are doubtful; see the notes after them."], "binding": {"reference": "The binding counts from another form of the surface, 0.04 eV below the prepared one in r²SCAN+rVV10, which was met in this search, so that the surface's own rearrangement isn't taken for binding. “The surface alone” below is that form, whose levels and dipole can differ from the prepared one's.", "value": {"quantity": "adsorption energy, which is negative where it binds. With its sign turned it's the barrier to desorption, if none lies in the way of adsorption", "eV": {"r²SCAN+rVV10": -0.27, "optB88-vdW": -0.09, "rev-vdW-DF2": -0.07, "RPBE": 0.88}, "agreement": "The slab's 3 methods with dispersion agree on the sign, and span 0.20 eV, or 74% of r²SCAN+rVV10's value. RPBE, without dispersion, has the opposite sign to r²SCAN+rVV10."}, "held_by": "1 bond between its N and the face's Cu and 1 hydrogen bond between its H and the face's N", "shortest_distances_Å": {"its N to the face's Cu": 1.98, "its H to the face's N": 2.23}, "states": {"the surface alone": {"bonded_neighbours_Å": {"Cu82": "9 Cu at 2.45 to 2.52"}, "bader_charges_e": {"Cu82": -0.01}, "work_function_eV": 3.86, "d_band_centres_from_the_fermi_level_eV": {"Cu82": -2.76}, "dipole_e_Å": 0.89}, "the free molecule": {"bonded_neighbours_Å": {"N213": "H215 1.01, H214 1.01, H216 1.01", "H214": "N213 1.01"}, "bader_charges_e": {"N213": -1.05, "H214": 0.35}, "homo_lumo_gap_eV": {"r²SCAN+rVV10": 6.23}}, "the bound molecule": {"bonded_neighbours_Å": {"Cu82": "N213 1.98, 9 Cu at 2.49 to 2.56", "N213": "H214 1.01, H216 1.01, H215 1.02, Cu82 1.98", "H214": "N213 1.01"}, "bader_charges_e": {"Cu82": 0.18, "N213": -1.11, "H214": 0.41, "sum over the atoms from the gas": 0.11}, "work_function_eV": 3.73, "dipole_e_Å": 0.99}}, "vibrations": {"method": "r²SCAN+rVV10, harmonic, with imaginary wavenumbers written as negative", "moving_atoms": "H3N", "zero_point_energy_less_the_reactants_eV": 0.16, "wavenumbers_per_cm": [3538, 3526, 3418, 1641, 1620, 1243, 638, 579, 436, 393, 295, 216]}, "positions_Å": "Cu82 -1.46 5.00 12.13; N213 -1.53 4.87 14.10; H214 -0.72 5.33 14.50; H215 -2.35 5.31 14.51; H216 -1.49 3.92 14.43"}, "reactions": [{"sort": "the group's replacement by the co-reactant", "equation": "C₆H₆N* + NH₃ → aniline + NH₂*", "reacting_bonds": {"where_the_path's_search_began": "at a Cu atom bonded to nine Cu, for the second molecule that was tried", "bonds_to_form": ["H214–N174"], "bonds_to_break": ["N213–H214"], "pairs_that_the_search_drew_together": ["N213–Cu84"], "bonds_free_to_break_or_stay": ["N174–Cu85", "N174–Cu104"]}, "outcome": "One saddle was found on the path.", "reference": "Its energies count from another form of the surface, 0.04 eV below the prepared one in r²SCAN+rVV10.", "values": [{"quantity": "barrier, from the bound molecule to the highest saddle", "eV": {"r²SCAN+rVV10": 0.94, "optB88-vdW": 0.76, "rev-vdW-DF2": 0.78, "RPBE": 0.31}, "agreement": "The slab's 3 methods with dispersion span 0.18 eV, or 19% of r²SCAN+rVV10's value."}, {"quantity": "energy of the highest saddle, from the reactants apart", "eV": {"r²SCAN+rVV10": 0.67, "optB88-vdW": 0.67, "rev-vdW-DF2": 0.71, "RPBE": 1.19}, "agreement": "The slab's 3 methods with dispersion agree on the sign, and span 0.04 eV, or 6% of r²SCAN+rVV10's value. RPBE, without dispersion, has the same sign as r²SCAN+rVV10."}, {"quantity": "reaction energy with all the products on the surface, from the reactants apart", "eV": {"r²SCAN+rVV10": -0.32, "optB88-vdW": -0.31, "rev-vdW-DF2": -0.26, "RPBE": -0.16}, "agreement": "The slab's 3 methods with dispersion agree on the sign, and span 0.06 eV, or 19% of r²SCAN+rVV10's value. RPBE, without dispersion, has the same sign as r²SCAN+rVV10."}, {"quantity": "reaction energy with the by-product in the gas, from the reactants apart", "eV": {"r²SCAN+rVV10": 0.38, "optB88-vdW": 0.44, "rev-vdW-DF2": 0.26, "RPBE": -1.54}, "agreement": "The slab's 3 methods with dispersion agree on the sign, and span 0.18 eV, or 47% of r²SCAN+rVV10's value. RPBE, without dispersion, has the opposite sign to r²SCAN+rVV10."}, {"quantity": "desorption energy of the by-product, which includes the surface's relaxation afterwards, with no barrier searched for", "eV": {"r²SCAN+rVV10": 0.69, "optB88-vdW": 0.75, "rev-vdW-DF2": 0.52, "RPBE": -1.38}, "agreement": "The slab's 3 methods with dispersion agree on the sign, and span 0.23 eV, or 33% of r²SCAN+rVV10's value. RPBE, without dispersion, has the opposite sign to r²SCAN+rVV10."}], "states": [{"state": "the path's start", "is": "a minimum", "energy_eV": -0.27, "lengths_Å": {"H214–N174": 2.78, "N213–H214": 1.01, "N213–Cu84": 3.25, "N174–Cu85": 2.08, "N174–Cu104": 2.05}, "bonded_neighbours_Å": {"Cu84": "9 Cu at 2.39 to 2.60", "Cu85": "N174 2.08, 9 Cu at 2.41 to 2.68", "Cu104": "N174 2.05, 9 Cu at 2.41 to 2.65", "N174": "H181 1.02, C175 1.40, Cu104 2.05, Cu85 2.08", "N213": "H214 1.01, H216 1.01, H215 1.02, Cu82 1.98", "H214": "N213 1.01"}, "bader_charges_e": {"Cu84": 0.01, "Cu85": 0.2, "Cu104": 0.19, "N174": -1.21, "N213": -1.11, "H214": 0.41, "sum over the atoms from the gas": 0.11}, "work_function_eV": 3.73, "dipole_e_Å": 0.99, "other_bonds_since_the_reactants": "Cu82–N213 formed"}, {"state": "the saddle", "is": "a saddle", "energy_eV": 0.67, "lengths_Å": {"H214–N174": 1.35, "N213–H214": 1.24, "N213–Cu84": 2.59, "N174–Cu85": 2.89, "N174–Cu104": 2.83}, "angles_deg": {"N213–H214–N174": 172, "Cu85–N174–H214": 95, "Cu104–N174–H214": 62}, "imaginary_wavenumber_per_cm": 1065, "bonded_neighbours_Å": {"Cu84": "9 Cu at 2.42 to 2.58", "Cu85": "9 Cu at 2.43 to 2.62", "Cu104": "9 Cu at 2.43 to 2.58", "N174": "H181 1.02, H214 1.35, C175 1.39", "N213": "H215 1.02, H216 1.02, H214 1.24, Cu82 1.97", "H214": "N213 1.24, N174 1.35"}, "bader_charges_e": {"Cu84": 0.07, "Cu85": 0.08, "Cu104": 0.07, "N174": -1.21, "N213": -1.19, "H214": 0.5}, "work_function_eV": 3.96, "dipole_e_Å": 0.8, "other_bonds_since_the_reactants": "Cu82–N213 formed"}, {"state": "the path's end", "is": "a minimum", "energy_eV": -0.32, "lengths_Å": {"H214–N174": 1.01, "N213–H214": 2.22, "N213–Cu84": 1.96, "N174–Cu85": 3.52, "N174–Cu104": 3.62}, "bonded_neighbours_Å": {"Cu84": "N213 1.96, 9 Cu at 2.51 to 2.62", "Cu85": "9 Cu at 2.39 to 2.62", "Cu104": "9 Cu at 2.41 to 2.62", "N174": "H214 1.01, H181 1.01, C175 1.38", "N213": "H215 1.01, H216 1.02, Cu84 1.96, Cu82 1.96", "H214": "N174 1.01"}, "bader_charges_e": {"Cu84": 0.2, "Cu85": 0.0, "Cu104": 0.02, "N174": -1.22, "N213": -1.22, "H214": 0.41}, "work_function_eV": 3.95, "dipole_e_Å": 0.82, "other_bonds_since_the_reactants": "Cu82–N213 formed"}, {"state": "the surface after the step", "is": "a minimum", "lengths_Å": {"N213–Cu84": 1.94}, "bonded_neighbours_Å": {"Cu84": "N213 1.94, 9 Cu at 2.49 to 2.61", "Cu85": "9 Cu at 2.38 to 2.62", "Cu104": "9 Cu at 2.42 to 2.59", "N213": "H215 1.02, H216 1.02, Cu84 1.94, Cu82 1.98"}, "bader_charges_e": {"Cu84": 0.21, "Cu85": 0.0, "Cu104": 0.03, "N213": -1.2}, "work_function_eV": 3.84, "dipole_e_Å": 0.9, "other_bonds_since_the_reactants": "Cu82–N213 formed"}, {"state": "the leaving gas", "is": "a molecule of C₆H₇N", "lengths_Å": {"H214–N174": 1.01}, "bonded_neighbours_Å": {"N174": "H214 1.01, H181 1.01, C175 1.39", "H214": "N174 1.01"}, "bader_charges_e": {"N174": -1.15, "H214": 0.39}, "homo_lumo_gap_eV": {"r²SCAN+rVV10": 4.29}}], "vibrations_at_its_top": {"method": "r²SCAN+rVV10, harmonic, with imaginary wavenumbers written as negative", "moving_atoms": "C6H9N2", "zero_point_energy_less_the_reactants_eV": -0.04, "wavenumbers_per_cm": [3499, 3434, 3426, 3198, 3190, 3166, 3141, 3131, 1668, 1624, 1603, 1563, 1513, 1496, 1471, 1377, 1360, 1276, 1202, 1184, 1170, 1096, 1050, 1010, 993, 985, 903, 876, 851, 829, 772, 721, 720, 660, 650, 619, 539, 527, 462, 439, 436, 371, 261, 206, 159, 120, 113, 90, 72, 56, -1072]}, "positions_Å": {"the saddle": "Cu82 -1.40 5.00 12.14; Cu84 0.75 3.75 12.06; Cu85 2.86 5.10 12.11; Cu104 0.76 6.33 12.06; N174 1.59 5.57 14.66; C175 1.63 5.26 16.01; C176 2.09 6.17 16.98; C177 2.10 5.85 18.33; C178 1.65 4.61 18.76; C179 1.20 3.69 17.81; C180 1.18 4.01 16.46; H181 1.86 6.55 14.53; H182 2.45 7.14 16.66; H183 2.47 6.58 19.04; H184 1.67 4.35 19.81; H185 0.86 2.71 18.12; H186 0.84 3.27 15.75; N213 -0.73 4.69 13.96; H214 0.36 5.19 14.26; H215 -1.47 5.08 14.55; H216 -0.68 3.72 14.26", "the surface after the step": "Cu82 -1.41 5.05 12.21; Cu84 0.77 3.77 12.20; Cu85 2.89 5.11 12.00; Cu104 0.79 6.36 12.04; N213 -0.22 4.50 13.70; H215 0.26 5.23 14.23; H216 -0.59 3.84 14.38"}}], "rates": {"about": "Rates are by transition-state theory, from each named method's energies on r²SCAN+rVV10's structures, with a value for each temperature. The spread is the range of the methods' logarithms. rev-vdW-DF2 and optB88-vdW are close kin, so their agreement shows little. Gases are ideal, with their translation, rigid rotation, symmetry number and spin. Calculated vibrations are r²SCAN+rVV10's harmonic ones, of the whole molecule and of the surface's light atoms that it engages. A small imaginary one counts as real, and any under 50 cm⁻¹ is raised to that. Every site is taken to cover 0.2 nm², to match the calculated one, to ignore its neighbours and to trap each molecule that strikes it while it's empty. Desorption follows from that by detailed balance. “At once” marks a constant over kT/h, about 10¹³ s⁻¹, where this theory fails and no spread is given. A reaction's rate is how fast an unreacted site is converted for good, if that were its only reaction. A layer's group that leaves as a molecule counts as lost only once it's in the gas. The rate includes the wait for a molecule, so it can't exceed the collisions, and methods that all reach that limit may still differ on the barrier. Tunnelling, other conformers and a weakly bound molecule's free gliding are left out, so the spread isn't the whole error. These are single steps on an ideal face, and not rates of growth.", "celsius": [150, 250, 350, 450], "gas_pressure_Pa": 10, "log10_collisions_with_a_site_per_second": [4.8, 4.7, 4.7, 4.7], "the_whole_molecule": {"vibrations": "calculated", "entropy_of_adsorption_J_per_mol_K_at_250_C_and_1_bar": -163, "desorption": {"log10_rate_constant_per_second": {"r²SCAN+rVV10": ["at once", "at once", "at once", "at once"], "rev-vdW-DF2": ["at once", "at once", "at once", "at once"], "optB88-vdW": ["at once", "at once", "at once", "at once"]}}, "log10_share_of_sites_taken_if_it_did_not_react": {"r²SCAN+rVV10": [-10.8, -11.1, -11.3, -11.5], "rev-vdW-DF2": [-13.1, -13.0, -12.9, -12.8], "optB88-vdW": [-12.9, -12.8, -12.8, -12.7], "spread": [2.3, 1.9, 1.6, 1.3]}}, "reactions": [{"equation": "C₆H₆N* + NH₃ → aniline + NH₂*", "vibrations": "calculated", "over_its_transition_state_from_the_bound_molecule": {"log10_prefactor_per_second_at_250_C": 14.3, "arrhenius_activation_energy_eV_at_250_C": {"r²SCAN+rVV10": 0.79, "rev-vdW-DF2": 0.63, "optB88-vdW": 0.61}, "log10_rate_constant_per_second": {"r²SCAN+rVV10": [4.8, 6.6, 7.9, 8.8], "rev-vdW-DF2": [6.7, 8.2, 9.1, 9.9], "optB88-vdW": [7.0, 8.4, 9.3, 10.0], "spread": [2.2, 1.8, 1.4, 1.2]}}, "log10_reverse_rate_constant_per_second": {"r²SCAN+rVV10": [2.2, 4.1, 5.5, 6.4], "rev-vdW-DF2": [2.4, 4.3, 5.6, 6.6], "optB88-vdW": [2.2, 4.2, 5.5, 6.5], "spread": [0.2, 0.2, 0.1, 0.2]}, "desorption_of_its_by_product": {"log10_prefactor_per_second_at_250_C": 17.6, "arrhenius_activation_energy_eV_at_250_C": {"r²SCAN+rVV10": 0.57, "optB88-vdW": 0.63}, "log10_rate_constant_per_second": {"r²SCAN+rVV10": [10.7, 12.0, 12.9, "at once"], "rev-vdW-DF2": [12.8, "at once", "at once", "at once"], "optB88-vdW": [10.0, 11.5, 12.4, 13.1], "spread": [2.8, null, null, null]}}, "log10_chance_that_a_colliding_molecule_reacts_before_it_leaves": {"r²SCAN+rVV10": [-10.7, -9.2, -8.2, -7.4], "rev-vdW-DF2": [-11.1, -9.6, -8.5, -7.6], "optB88-vdW": [-10.7, -9.2, -8.2, -7.4], "spread": [0.4, 0.4, 0.3, 0.2]}, "log10_rate_per_site_per_second": {"r²SCAN+rVV10": [-5.9, -4.5, -3.5, -2.7], "rev-vdW-DF2": [-6.3, -4.8, -3.7, -3.0], "optB88-vdW": [-5.9, -4.4, -3.4, -2.7], "spread": [0.4, 0.4, 0.3, 0.3]}}]}, "notes_on_the_results": {"doubts": ["The layer is crowded, in that its weakest molecule gains 0.6 eV less than a lone one in r²SCAN+rVV10. Any one molecule's loss can relieve that, so a fast loss may only thin the layer."]}, "run_times": ["r²SCAN+rVV10 relaxation, with the learned potential PET-MAD choosing the steps, 6 runs (202 to 216 atoms): 197 to 546 s each on 16 vCPUs (AMD EPYC, Intel Xeon).", "r²SCAN+rVV10 single point, with a search for lower electronic states, 9 runs (202 to 216 atoms): 1,014 to 1,620 s each on 16 vCPUs (AMD EPYC, Intel Xeon).", "r²SCAN+rVV10 relaxation of a molecule in the DFT code, with the learned potential PET-MAD choosing the steps, 2 runs (4 to 14 atoms): 13 to 55 s each on 8 vCPUs (AMD EPYC, Intel Xeon).", "r²SCAN+rVV10 single point of a molecule in the DFT code, with a search for lower electronic states, 2 runs (4 to 14 atoms): 14 to 62 s each on 8 vCPUs (AMD EPYC, Intel Xeon).", "search for the step's paths with the learned potential PET-MAD and D3(BJ) (216 atoms): 7,704 s on 32 vCPUs (AMD EPYC).", "r²SCAN+rVV10 search for saddles and their ends in the DFT code, with the learned potential PET-MAD choosing the steps (216 atoms): 3,333 s on 16 vCPUs (AMD EPYC).", "anneals by molecular dynamics, and relaxations with a learned potential, and not DFT (202 atoms): 92 s on one shared H100.", "rev-vdW-DF2 single point of a molecule in the DFT code, with a search for lower electronic states, 2 runs (4 to 14 atoms): 10 to 19 s each on 8 vCPUs (AMD EPYC).", "optB88-vdW single point of a molecule in the DFT code, with a search for lower electronic states, 2 runs (4 to 14 atoms): 10 to 19 s each on 8 vCPUs (AMD EPYC).", "RPBE single point of a molecule in the DFT code, with a search for lower electronic states, 2 runs (4 to 14 atoms): 6 to 11 s each on 8 vCPUs (AMD EPYC).", "rev-vdW-DF2 single point, with a search for lower electronic states (212 atoms): 731 s on 16 vCPUs (AMD EPYC).", "optB88-vdW single point, with a search for lower electronic states (212 atoms): 734 s on 16 vCPUs (AMD EPYC).", "RPBE single point, with a search for lower electronic states (212 atoms): 1,343 s on 16 vCPUs (Intel Xeon).", "rev-vdW-DF2 single points on 4 structures in the DFT code, with a search for lower electronic states (216 atoms): 2,382 s on 16 vCPUs (AMD EPYC).", "optB88-vdW single points on 4 structures in the DFT code, with a search for lower electronic states (216 atoms): 2,477 s on 16 vCPUs (AMD EPYC).", "RPBE single points on 4 structures in the DFT code, with a search for lower electronic states (216 atoms): 3,810 s on 16 vCPUs (Intel Xeon).", "r²SCAN+rVV10 force constants by finite differences in the DFT code, 7 runs (202 to 216 atoms): 3,384 to 9,679 s each on 16 vCPUs (AMD EPYC, Intel Xeon).", "r²SCAN+rVV10 force constants by finite differences in the DFT code, 2 runs (4 to 14 atoms): 52 to 321 s each on 8 vCPUs (AMD EPYC)."]}